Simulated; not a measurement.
{"formula": "Ca2Cu7In12", "space_group": "P-3", "property": "orbital make-up of the electronic states", "method": {"name": "r²SCAN, with Löwdin's projections of the states", "program": "our DFT code", "known_error": "In our tests on 61 crystals, our DFT code and VASP agreed within 0.05 eV on a centre and 1 point on a share nine times in ten, but another choice of orbitals often changes a share by 10 to 60% of itself, and typically moves a centre by 0.1 eV, or by 0.3 for an early metal's d and 0.7 for a metal's p."}, "notes": ["Our DFT code projects the states on free atoms' orbitals, made orthogonal by Löwdin's method, and our own script averages over energy, so counts and shares are approximate.", "A shell's centre is the mean energy of the middle 80% of its filled states, over all its element's atoms, and its marks are the means around their 10% and 90% points. Its count includes its share of the bonds, so a formally empty shell has one too.", "Energies are from the Fermi level, and states are counted down to −12 eV, or −17 for In 5s and In 5p. A shell may have gaps between its marks, so its centre is a mean and needn't be a level. Weight in a distant band can pull a mark far out, and the centre too.", "Densities of states are of both spins, and are converged to about 5%, except beside narrow peaks and in dips. Those at the Fermi level are averaged over about 0.1 eV, so beside a steep edge they take in its tail.", "The rest of the states lies in shells that aren't named, such as most elements' outer s, or in no orbital, as between the atoms. Most metals' empty p shells aren't projected on, so their neighbours' counts and shares take in part of that weight.", "The empty d shell of Ca is projected on for the shares, and not for the counts.", "The d shell of Ca is wide enough to take in part of the neighbours' states, so its weight at the Fermi level can be too high.", "These states are calculated without spin–orbit coupling, which would split In 5p."], "structure": {"cell": {"a": 10.856, "c": 4.244}, "sites": [["Ca", "2d", "1/3", "2/3", 0.2385], ["Cu", "1a", 0, 0, 0], ["Cu", "6g", 0.1242, 0.4134, 0.7426], ["In", "6g", 0.0585, 0.6165, 0.7493], ["In", "6g", 0.1151, 0.8518, 0.2476]], "relaxed_in": "r²SCAN", "starting_structure": "a calculated one from the Alexandria database"}, "values": {"filled_shells": {"Cu 3d": {"electrons_per_atom": 9.7, "centre_eV": -3.34, "lower_mark_eV": -3.9, "upper_mark_eV": -2.7}, "In 5s": {"electrons_per_atom": 1.2, "centre_eV": -5.59, "lower_mark_eV": -9.0, "upper_mark_eV": -1.4}, "In 5p": {"electrons_per_atom": 2.3, "centre_eV": -3.35, "lower_mark_eV": -7.6, "upper_mark_eV": -0.6}}, "states_at_the_fermi_level_per_eV_per_atom": 0.34, "mean_states_per_eV_per_atom_in_ranges_from_the_fermi_level": {"−1.5 to 0 eV": 0.38, "−0.3 to 0 eV": 0.34, "0 to 0.3 eV": 0.3, "0 to 1.5 eV": 0.31}, "shares_at_the_fermi_level_percent": {"In 5p": 58, "In 5s": 15, "Ca 3d": 8, "Cu 3d": 7, "the rest": 11}, "states_at_the_fermi_level_per_eV_per_atom_of_its_element": {"Ca 3d": 0.29, "Cu 3d": 0.074, "In 5s": 0.087, "In 5p": 0.34}}, "ground_state": {"method": "r²SCAN", "program": "our DFT code", "energy_above_hull_meV_per_atom": 73, "magnetic_order": "none"}, "notes_on_the_results": {"notes": ["Within 1.5 eV of the Fermi level the density of states, per eV and atom and averaged over about 0.1 eV, is highest (0.42) at −1.30 eV. Within 1.5 eV of the Fermi level it is lowest (0.27) at +0.85 eV."]}, "run_times": {"this_property": ["Our DFT code, r²SCAN single point with density of states, 2 runs (21 atoms, 144 k-points, 784-point k-mesh for the density of states): 1.7 to 2.3 min each on 16 vCPUs (Intel Xeon).", "Of these, the runs added for the analysis of the shells (methods run: r²SCAN) used 37 vCPU-minutes.", "Of these, the runs added for the analysis of the Fermi level (methods run: r²SCAN) used 28 vCPU-minutes.", "A calculation may also rest on runs that weren't added for it."]}}